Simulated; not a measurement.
{"formula": "Cs2LiInCl6", "space_group": "R-3m", "property": "effective masses", "method": {"name": "r²SCAN+rVV10 without spin–orbit coupling or phonons, as the bare bands' conductivity masses, averaged over each edge's carriers at 300 K", "program": "The DFT code and BoltzTraP2 26.3.1", "known_error": "We have no test on bands as narrow as its holes', whose masses depend strongly on the functional, and whose real carriers often hop as small polarons, while in our tests the electrons' masses of 12 semiconductors were 8% off HSE06's."}, "notes": ["A carrier's mass is the harmonic mean over directions.", "The distance to the next band is the least at one k-point, among the states within 0.1 eV of the edge.", "A density-of-states mass gives the effective density of states at 300 K, and can lie under the conductivity mass where a band isn't parabolic.", "The remaining notes are on the crystal's structure and ground state.", "The gap of a halide in r²SCAN+rVV10 is typically 25 to 35% too narrow, by our tests."], "caution": "The crystal's structure or ground state is in some doubt; see the notes after the results.", "structure": {"cell": {"a": 7.253, "c": 35.947}, "sites": [["Cs", "6c", 0, 0, 0.1261], ["Cs", "6c", 0, 0, 0.2901], ["Li", "6c", 0, 0, 0.4119], ["In", "3a", 0, 0, 0], ["In", "3b", 0, 0, 0.5], ["Cl", "18h", 0.1604, 0.8396, 0.4579], ["Cl", "18h", 0.1639, 0.8361, 0.0405]], "relaxed_in": "r²SCAN+rVV10", "starting_structure": "a measured one from the Crystallography Open Database"}, "values": {"electron_mass_mₑ": 0.97, "electron_masses_by_direction_mₑ": {"in the ab plane": 0.67, "along c": 9.2}, "electron_density_of_states_mass_mₑ": 1.2, "effective_density_of_conduction_states_at_300_K_per_cm3": 3.2e+19, "conduction_bottom_at": "Γ", "distance_to_the_next_conduction_band_eV": 0.34, "hole_mass_mₑ": 3.9, "hole_masses_by_direction_mₑ": {"in the ab plane": 3.1, "along c": 7.9}, "hole_density_of_states_mass_mₑ": 3.1, "effective_density_of_valence_states_at_300_K_per_cm3": 1.4e+20, "valence_top_at": "Γ", "distance_to_the_next_valence_band_eV": 0.01}, "ground_state": {"method": "r²SCAN+rVV10", "program": "dft", "energy_above_hull_meV_per_atom": 0, "magnetic_order": "none"}, "notes_on_the_results": {"notes": ["The remaining notes are on the crystal's structure and ground state.", "Learned potentials relaxed some other structures of this formula and put them higher, and DFT didn't calculate them, so one may still be lower."]}, "run_times": {"this_property": ["r²SCAN+rVV10 single point with band energies, 5 runs (20 atoms, 25 k-points): from 7 s (bands at 16 k-points) to 41 s (bands at 320 k-points) on 16 vCPUs (AMD EPYC), summing to 2.2 min.", "BoltzTraP2, band interpolation and Boltzmann transport (20 atoms, 14 bands, 190 irreducible k-points): 6 s on 4 vCPUs (AMD EPYC).", "Together these used 35 vCPU-minutes."]}}